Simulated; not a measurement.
{"formula": "Cu2MnZrS4", "space_group": "I-42m", "property": "effective masses", "method": {"name": "r²SCAN without spin–orbit coupling or phonons, as the bare bands' conductivity masses, averaged over each edge's carriers at 300 K", "program": "The DFT code and BoltzTraP2 26.3.1", "known_error": "We have no test on magnets, whose masses depend strongly on the functional."}, "notes": ["A carrier's mass is the harmonic mean over directions.", "The distance to the next band is the least at one k-point, among the states within 0.1 eV of the edge.", "The masses are averaged over magnetic domains.", "The moments are held in their order, which a real crystal may have lost at 300 K. Another order, even of nearly the same energy, can halve or double a heavy mass.", "The remaining notes are on the crystal's structure and ground state.", "r²SCAN can choose the wrong magnetic order, or give one to a crystal that really has none."], "caution": "The crystal's structure or ground state is in some doubt; see the notes after the results.", "values": {"electron_mass_mₑ": 1.9, "electron_masses_by_direction_mₑ": {"in the ab plane": 2.2, "along c": 1.5}, "electron_density_of_states_mass_mₑ": 1.7, "effective_density_of_conduction_states_at_300_K_per_cm3": 5.6e+19, "distance_to_the_next_conduction_band_of_its_spin_eV": 0.02, "hole_mass_mₑ": 2.6, "hole_masses_by_direction_mₑ": {"in the ab plane": 2.4, "along c": 3.2}, "hole_density_of_states_mass_mₑ": 4.1, "effective_density_of_valence_states_at_300_K_per_cm3": 2.1e+20, "distance_to_the_next_valence_band_of_its_spin_eV": 0.0}, "structure": {"cell": {"a": 5.51, "c": 10.707}, "sites": [["Cu", "4d", 0, 0.5, 0.25], ["Mn", "2a", 0, 0, 0], ["Zr", "2b", 0, 0, 0.5], ["S", "8i", 0.2472, 0.2472, 0.1336]], "relaxed_in": "r²SCAN", "starting_structure": "a calculated one from the Alexandria database"}, "ground_state": {"method": "r²SCAN", "program": "dft", "energy_above_hull_meV_per_atom": 61, "magnetic_order": "antiferromagnetic"}, "notes_on_the_results": {"notes": ["Two bands of one spin meet at the valence top, to within 5 meV.", "The magnetic cell is twice as large as the crystal's primitive cell. That folds the bands, so the next band can be the same one, brought from another wavevector.", "The remaining notes are on the crystal's structure and ground state.", "Without a U, the gap in r²SCAN of a compound with moments on an open d shell can be several times too narrow."]}, "run_times": {"this_property": ["r²SCAN single point with band energies, 5 runs (16 atoms, 128 k-points, spin-polarised): from 72 s (bands at 57 k-points) to 2.8 min (bands at 320 k-points) on 16 vCPUs (Intel Xeon), summing to 11 min.", "BoltzTraP2, band interpolation and Boltzmann transport (16 atoms, 18 bands, 580 irreducible k-points): 11 s on 4 vCPUs (AMD EPYC).", "Together these used 2.8 vCPU-hours."]}}